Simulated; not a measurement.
{"formula": "C10H10Br2N6O2Zn", "space_group": "P2_1/m", "property": "spin–orbit splittings at the band edges", "method": {"name": "r²SCAN with spin–orbit coupling", "program": "dft", "known_error": "In our tests on 11 semiconductors with no atom heavier than tellurium, r²SCAN's split-off energies were typically 5% under the measured ones (in Carrier and Wei, arXiv:cond-mat/0403409), while its gaps are usually too narrow, and its spin splittings have had only one test against measurement (Sakano et al., arXiv:1205.3005)."}, "notes": ["The bands, and so the gap, were made self-consistent with spin–orbit coupling, with no atom moved.", "The crystal has an inversion, which with time reversal keeps every level twofold, so no band's spins are split.", "Coordinates of k are in the reciprocal axes of the conventional cell.", "The remaining notes are on the crystal's structure and ground state.", "In a crystal of molecules, the gap in r²SCAN+rVV10 was typically 35 to 45% narrower than by G₀W₀ in our tests."], "values": {"r²SCAN_gap_without_the_coupling_eV": 2.38, "r²SCAN_gap_with_the_coupling_eV": 2.32, "valence_top_at": "near k = (0.37, 0, −0.42)", "conduction_bottom_at": "near k = (0.25, 0, 0)", "valence_spin_splitting_meV": 0, "valence_spin_splitting_coefficient_α_eV_Å": 0, "conduction_spin_splitting_meV": 0, "conduction_spin_splitting_coefficient_α_eV_Å": 0}, "structure": {"cell": {"a": 5.384, "b": 18.95, "c": 7.028, "beta": 105.6}, "sites": [["Zn", "2e", 0.1703, 0.25, 0.1773], ["C", "4f", 0.2123, 0.6007, 0.7274], ["C", "4f", 0.3964, 0.6484, 0.7005], ["C", "4f", 0.3767, 0.1342, 0.9754], ["C", "4f", 0.4392, 0.586, 0.048], ["C", "4f", 0.4705, 0.5525, 0.2457], ["O", "4f", 0.3221, 0.0589, 0.6255], ["N", "4f", 0.2328, 0.5697, 0.9009], ["N", "4f", 0.2693, 0.5166, 0.2707], ["N", "4f", 0.4009, 0.1654, 0.1498], ["H", "4f", 0.0461, 0.5885, 0.6055], ["H", "4f", 0.1048, 0.5119, 0.1608], ["H", "4f", 0.2141, 0.1489, 0.8534], ["H", "4f", 0.2846, 0.0095, 0.4015], ["H", "4f", 0.3803, 0.6738, 0.5593], ["Br", "2e", 0.1623, 0.25, 0.5074], ["Br", "2e", 0.8201, 0.25, 0.8969]], "relaxed_in": "r²SCAN+rVV10", "starting_structure": "a measured one from the Crystallography Open Database"}, "ground_state": {"method": "r²SCAN+rVV10", "program": "dft", "energy_above_hull_meV_per_atom": 192, "magnetic_order": "none"}, "notes_on_the_results": {"notes": ["Without the coupling, neither edge is a threefold level that lies clear of the other bands, so no split-off energy is given.", "The remaining notes are on the crystal's structure and ground state.", "Its volume ends 7% smaller than in the measured structure from which it began. The calculation leaves out thermal and zero-point expansion."]}, "run_times": {"this_property": ["r²SCAN single point, 2 runs (62 atoms): 9 s (16 k-points) and 39 s (60 k-points) on 16 vCPUs (Intel Xeon).", "r²SCAN single point with band energies, 2 runs (62 atoms, 16 k-points): 29 s (bands at 40 k-points) and 35 s (bands at 53 k-points) on 16 vCPUs (Intel Xeon).", "r²SCAN+SOC single point with band energies (62 atoms, 16 k-points, with a search for the band edges over many further k-points): 22 s on 16 vCPUs (AMD EPYC).", "Together these used 36 vCPU-minutes."]}}